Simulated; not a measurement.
{"formula": "CaSO4", "space_group": "P2_1/c", "property": "Seebeck coefficient against doping and temperature", "of": {"carriers": "holes"}, "method": {"name": "Boltzmann equation at a constant relaxation time, on r²SCAN's bands with spin–orbit coupling", "program": "The DFT code and BoltzTraP2 26.3.1", "known_error": "In our only tests with gaps over 1 eV in r²SCAN, on three oxides and TiCoSb, whose gaps reach 2.2 eV, it fell short of all 14 measured coefficients, typically by a third."}, "notes": ["BoltzTraP2 interpolated the bands from 162 k-points that symmetry leaves distinct, and misses further points near the edges by about 1 meV.", "Each mass is that of one parabolic band with as many holes and the same conductivity or Seebeck coefficient.", "The values without an axis are for grains of all orientations side by side. In so low a symmetry the axes are the conductivity's principal ones, which are found anew at each doping and temperature.", "While one sign of carrier conducts, the coefficient depends on how the relaxation time changes with energy, and not on its length. The second set of values has scattering in proportion to the density of states, which in doped crystals missed measurements by more, nearly always falling short, and sometimes had the wrong sign.", "Doping only moves the Fermi level in the static crystal's bands, which is crude at 10²¹ per cm³. Phonon drag and polarons are left out, and whether the crystal can be so doped or so heated isn't calculated.", "The remaining notes are on the crystal's structure and ground state.", "A real form can lie above another if it is made at high pressure or temperature. DFT can also misrank two forms, as r²SCAN puts rutile above anatase, and hcp Co above bcc.", "The gap in r²SCAN is typically 20 to 30% too narrow, by our tests."], "caution": "Some of these results are doubtful; see the notes after them.", "values": {"net_doping_per_cm3": [1e+18, 1e+19, 1e+20, 1e+21], "seebeck_coefficient_microvolt_per_K": {"300 K": [751, 553, 355, 165], "600 K": [808, 610, 412, 213], "900 K": [839, 640, 442, 243]}, "seebeck_coefficient_with_scattering_by_density_of_states_microvolt_per_K": {"300 K": [697, 499, 304, 130], "600 K": [779, 580, 382, 188], "900 K": [815, 617, 419, 221]}, "seebeck_coefficient_by_axis_microvolt_per_K": {"best conducting": {"300 K": [738, 539, 342, 155], "600 K": [806, 607, 409, 212], "900 K": [837, 638, 440, 241]}, "second": {"300 K": [766, 568, 370, 174], "600 K": [808, 610, 411, 210], "900 K": [836, 638, 439, 240]}, "third": {"300 K": [763, 565, 367, 175], "600 K": [819, 621, 423, 224], "900 K": [853, 655, 456, 258]}}, "conductivity_over_relaxation_time_1e18_per_ohm_m_s": {"300 K": [0.0044, 0.044, 0.43, 4.0], "600 K": [0.0032, 0.032, 0.32, 3.0], "900 K": [0.0024, 0.024, 0.24, 2.3]}, "conductivity_over_relaxation_time_by_axis_1e18_per_ohm_m_s": {"best conducting": {"300 K": [0.0068, 0.068, 0.67, 5.8], "600 K": [0.0047, 0.047, 0.47, 4.4], "900 K": [0.0035, 0.035, 0.35, 3.3]}, "second": {"300 K": [0.0048, 0.048, 0.48, 4.8], "600 K": [0.0038, 0.038, 0.38, 3.6], "900 K": [0.0028, 0.028, 0.28, 2.6]}, "third": {"300 K": [0.0015, 0.015, 0.15, 1.5], "600 K": [0.0012, 0.012, 0.12, 1.2], "900 K": [0.00099, 0.0099, 0.098, 0.94]}}, "fermi_level_below_the_valence_band_top_eV": {"300 K": [-0.16, -0.1, -0.04, 0.03], "600 K": [-0.39, -0.27, -0.15, -0.02], "900 K": [-0.63, -0.45, -0.27, -0.08]}, "conductivity_mass_in_electron_masses": {"300 K": [6.4, 6.5, 6.5, 7.0], "600 K": [8.7, 8.7, 8.7, 9.3], "900 K": [12, 12, 12, 12]}, "seebeck_mass_in_electron_masses": {"300 K": [7.4, 7.4, 7.3, 7.0], "600 K": [5.7, 5.7, 5.7, 5.4], "900 K": [4.8, 4.8, 4.8, 4.6]}, "highest_power_factor_over_relaxation_time_1e10_W_per_m_K2_s": {"300 K": 11, "600 K": 14, "900 K": 14}, "doping_at_that_power_factor_per_cm3": {"300 K": 9e+20, "600 K": 1e+21, "900 K": 1e+21}, "seebeck_coefficient_at_that_power_factor_microvolt_per_K": {"300 K": 171, "600 K": 213, "900 K": 243}, "gap_of_these_bands_eV": 7.04}, "structure": {"cell": {"a": 6.357, "b": 6.893, "c": 8.092, "beta": 126.53}, "sites": [["Ca", "4e", 0.1847, 0.1555, 0.2809], ["S", "4e", 0.3104, 0.662, 0.1965], ["O", "4e", 0.1306, 0.6678, 0.6205], ["O", "4e", 0.1944, 0.5096, 0.2481], ["O", "4e", 0.3329, 0.6011, 0.0324], ["O", "4e", 0.4214, 0.2096, 0.1253]], "relaxed_in": "r²SCAN", "starting_structure": "a calculated one from the Materials Project"}, "ground_state": {"method": "r²SCAN", "program": "dft", "energy_above_hull_meV_per_atom": 14, "magnetic_order": "none"}, "notes_on_the_results": {"notes": ["The holes are so heavy that they may hop rather than move in bands, which the calculation assumes.", "The bands have a gap of 7.04 eV, against a gap of 7.04 eV without spin–orbit coupling.", "Within 0.3 eV of their top, the valence bands have maxima at Γ (one valley), at a point near k = (0.08, 0.32, 0.2) (one valley, 0.25 eV lower) and at a point near k = (0.02, 0.5, −0.3) (2 valleys, 0.27 eV lower). Here k is in the reciprocal axes of the conventional cell. Valleys with a barrier of under 15 meV between them count as one.", "The highest power factor is sought among the dopings of 10¹⁷ to 10²¹ per cm³ that give the coefficient the carriers' own sign, and leave the Fermi level within 0.5 eV of the gap. At 600 and 900 K it is still rising at one of those limits.", "The remaining notes are on the crystal's structure and ground state.", "The crystal lies 14 meV per atom above another structure of this formula, a measured one (COD 9017811) in space group Cmcm."]}, "run_times": {"this_property": ["r²SCAN+SOC single point with band energies, 3 runs (24 atoms, 36 k-points): from 24 s (bands at 40 k-points) to 89 s (bands at 96 k-points) on 16 vCPUs, summing to 2.5 min.", "BoltzTraP2, band interpolation and Boltzmann transport (24 atoms, 24 bands, 162 irreducible k-points): 7 s on 4 vCPUs (Intel Xeon).", "BoltzTraP2, band interpolation and search for valleys (24 atoms, 24 bands, 162 irreducible k-points): 3 s on 4 vCPUs (Intel Xeon).", "Together these used 40 vCPU-minutes."]}}